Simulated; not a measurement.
{"formula": "CaTiSiO5", "space_group": "C2/c", "property": "spin–orbit splittings at the band edges", "method": {"name": "r²SCAN with spin–orbit coupling", "program": "dft", "known_error": "In our tests on 11 semiconductors with no atom heavier than tellurium, r²SCAN's split-off energies were typically 5% under the measured ones (in Carrier and Wei, arXiv:cond-mat/0403409), while its gaps are usually too narrow, and its spin splittings have had only one test against measurement (Sakano et al., arXiv:1205.3005)."}, "notes": ["The bands, and so the gap, were made self-consistent with spin–orbit coupling, with no atom moved.", "The crystal has an inversion, which with time reversal keeps every level twofold, so no band's spins are split.", "Coordinates of k are in the reciprocal axes of the conventional cell.", "The remaining notes are on the crystal's structure and ground state.", "A measured crystal that otherwise matches it is reported with a distortion to a lower symmetry, which the calculated one lacks.", "In a wide-gap oxide of Ti, V, Nb, Ta, Mo or W, the gap in r²SCAN is typically 0 to 15% below the measured edge of absorption, by our tests."], "values": {"r²SCAN_gap_without_the_coupling_eV": 3.47, "r²SCAN_gap_with_the_coupling_eV": 3.47, "valence_top_at": "near k = (0.39, 0.01, −0.23)", "conduction_bottom_at": "Γ", "valence_spin_splitting_meV": 0, "valence_spin_splitting_coefficient_α_eV_Å": 0, "conduction_spin_splitting_meV": 0, "conduction_spin_splitting_coefficient_α_eV_Å": 0}, "structure": {"cell": {"a": 6.574, "b": 8.697, "c": 7.038, "beta": 113.81}, "sites": [["Ca", "4e", 0, 0.3296, 0.25], ["Ti", "4a", 0, 0, 0], ["Si", "4e", 0, 0.681, 0.25], ["O", "4e", 0, 0.0702, 0.25], ["O", "8f", 0.1012, 0.2125, 0.6169], ["O", "8f", 0.1853, 0.4352, 0.9101]], "relaxed_in": "r²SCAN", "starting_structure": "a calculated one from the Materials Project"}, "ground_state": {"method": "r²SCAN", "program": "dft", "energy_above_hull_meV_per_atom": 0, "magnetic_order": "none"}, "notes_on_the_results": {"notes": ["Without the coupling, neither edge is a threefold level that lies clear of the other bands, so no split-off energy is given."]}, "run_times": {"this_property": ["r²SCAN+SOC single point with band energies (16 atoms, 48 k-points, with a search for the band edges): 3.5 min on 16 vCPUs (Intel Xeon)."]}}